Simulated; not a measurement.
{"title": "GeH₄ leaving (*Ge)GeH₃, with a neighbour's H, on Si₀.₅Ge₀.₅(100)-(2×1), with one H on each dimer atom (after 2 H₂)", "sort": "elimination of a saturated product", "process": "chemical etching, by neutral molecules or atoms in a vacuum, with no ions, light or solvent", "equation": "(*Ge)GeH₃ + *Ge–H → *Ge + *Ge + GeH₄(g)", "notation": "A star marks an atom that is bound to the rest of the solid, a dot a dangling bond, and (g) one molecule or atom in the gas.", "surface": "Si₀.₅Ge₀.₅(100)-(2×1), with one H on each dimer atom. The surface had already been through (*Ge)₂(*SiH)GeH + H₂(g) → (*Ge)₂GeH₂ + *SiH₂. Then came (*Ge)₂GeH₂ + H₂(g) → (*Ge)GeH₃ + *GeH. Each earlier step gave the lowest such product that a search found, whatever its barrier.", "series": [{"series": "A surface atom takes a neighbour's end group (the atom's end groups: H₃; the atom's bonds to the solid: 1; the earlier steps: 2 × H₂; the group that moves: H)", "what_changes": "the surface and its site", "here": "Si₀.₅Ge₀.₅(100)-(2×1), with one H on each dimer atom; site 1; (*Ge)GeH₃"}], "method": {"slab": "The slab was cut from the bulk crystal, with 7 atomic layers and an H-capped back. The lowest 2 layers and their H are held. For this record DFT relaxed all but the 32 held atoms of the slab's 84 (Ge₂₈Si₂₈H₂₈), in a periodic cell of 11.07 by 11.07 Å at 90° (1.22 nm²) that is 25 Å high. The cell's sides and the held atoms' places were set beforehand, with our DFT code, another plane-wave PAW code.", "dft": "Plane-wave PAW DFT in VASP 6.6.1, with a cutoff of 500 eV, a 2×2 mesh of k-points shifted from Γ by 0.5 and 0.5 of a step, Gaussian smearing of 0.01 eV and a dipole correction. Each gas is one molecule in a box, at the same cutoff. The PAW datasets are VASP's Ge_GW, Ge_d, H_GW and Si, whose projectors are applied in real space on slabs. Of an element's two, the one with the d shell as valence is for its atoms in the bonds that the search named, those that leave, those bound to N, O or F before the step, and a gas's. Structures were converged on r²SCAN+rVV10's own forces, to 0.03 eV/Å unless a doubt says otherwise, by our optimiser, in which a learned potential only chooses the next point. Each energy is then a single point from a fresh start, with its total moment held at a whole number. Where a closed shell on a slab had orbitals that polarise easily, or a narrow gap, a start with opposed moments was tried too, and a triplet if that won, if the gap was narrow or, in r²SCAN+rVV10, if one atom had filled and empty levels close together. A molecule with a small gap was tried at other total moments. Other methods began from r²SCAN+rVV10's moments, and on a slab kept an open shell's total. The lowest state is given, and that search can miss a lower one. The values in HSE06-D3(BJ), rev-vdW-DF2 and RPBE are such single points on r²SCAN+rVV10's structures, and not those methods' own minima or saddles. RPBE has no dispersion term, so can put a state that dispersion binds, as it does a large adsorbed molecule, far too high. Short launches in RPBE start each run, seed its spins, and print the charges of r²SCAN+rVV10's orbitals, which they then hold still. Their energies and forces, of which VASP can warn, aren't used. HSE06's exact exchange is on VASP's coarser grid (PRECFOCK = Fast), which by an estimate puts about 1% of such cases off by 0.02 to 0.05 eV, or over 10% of a small value.", "search": "Paths were searched with the potential PET-MAD (PET-MAD-S 1.6, learned from r²SCAN without spin), with D3(BJ) added. From 2 choices of reacting atoms it relaxed 97 poses with the bonds half made, tried to climb from 5 of them to saddles, and drove the bonds from 10 other starts, and found 12 paths, repeats included. 3 of the lowest paths were then tried in DFT. The record gives the lowest, preferring those without side reactions. Each saddle has a negative curvature in DFT, and was followed down on both sides. A lower path, or another reaction altogether, may exist. Beside those counts, a second search from 23 new starts, with another learned potential, offered DFT no further path. The lowest product was also sought by a second search, from new starts.", "clusters": "A value “on a cluster” is the slab's in HSE06-D3(BJ), plus the named method's less HSE06-D3(BJ)'s on H22Ge6Si6, which is cut from each structure around the reacting atoms, with H on its 16 cut bonds. A gas is its own cluster. Those runs are PySCF's, all-electron and scalar-relativistic (X2C), with density fitting and no counterpoise correction. The functionals are in x2c-TZVPPall with added diffuse functions, and the VV10 and rVV10 terms are evaluated on densities that were converged without them. Whatever the cluster leaves out, such as most of a molecule's binding by dispersion, stays the hybrid's. As a test of the cut, the change from r²SCAN+rVV10 to HSE06-D3(BJ) in the reaction energy differs by 0.11 eV between cluster and slab, or 8% of that value. In six steps of deposition, ωB97M-V's values on a cluster lay a mean 0.07 eV (6%) from its values on the whole slab in our DFT code, mostly binding more, and 0.19 eV (25%) for one adsorption.", "zero_point_terms": "They are harmonic, from the vibrations of 15 atoms at and around the reacting bonds, with all the others held. DFT's are from central differences of 0.03 Å, which soften the turning of an X–H, so that a free H₂'s or HF's reads up to about 200i cm⁻¹. "}, "known_errors": ["Against seven measured activation energies of eliminations from silanes, halodisilanes and germanes in the gas, r²SCAN+rVV10 with zero-point terms was off by 0.18 eV on average (8%), and missed our mark on the changes between like reactions (0.28 eV off, or about 100% of their mean size). On those molecules ωB97M-V (7%) and CCSD(T) (5%) met our marks. Taking SiF₂, SiCl₂, GeCl₂ or GeBr₂ out of a whole dimer on a perfect (100) terrace needed about twice the energy that their measured desorption temperatures imply (2.1 eV or 93% more, for an assumed prefactor of 10¹⁴ per second), which missed our mark, so a real face probably loses them by another route. These checks, and any counts of repeated searches, are from calculations in our DFT code, another code. The quickest 26 of 28 steps that were searched afresh in both codes had the same sort of outcome, though in one a search found only a part of the path. Their r²SCAN+rVV10 barriers and other energies differed by a mean 0.018 eV (under 2%), and by at most 0.05 eV but for two reaction energies (0.13 and 0.28 eV), whose searches probably found different products. The other 2 weren't compared.", "In a random 44 steps with a whole barrier, a harder search from another seed moved that by a mean 0.04 eV (3%), and lowered no highest saddle by over 0.05 eV, but in two it found only a barrier 0.3 or 0.5 eV (5 or 48%) higher. Of eight with a partial or stray path, it lowered one by 1.05 eV (75% of those barriers' mean). Of 11 with no barrier, it gave a saddle in one. ", "Energies are electronic ones, extrapolated to no smearing, with no zero-point, thermal or entropy terms and no spin–orbit coupling. They hold for this slab and coverage, and the slab's size wasn't varied for this case.", "A surface that earlier steps prepared may not be in its lowest form. ", "The earlier steps leave the group in a pit, where its neighbours' new atoms can press on it, and its leaving relieves that strain. "], "doubts": ["The alloy is one random arrangement, with each layer half Ge and every dimer Si–Ge, whereas Ge gathers at a real face."], "reacting_bonds": {"mechanism_searched": "The reacting Ge atom takes H from a nearby atom, and leaves. The two atoms that lose a bond are free to join.", "site_and_mechanism": "from a nearby atom", "bonds_to_form": ["Ge52–H84"], "bonds_to_break": ["Ge45–H84", "Ge52–Ge44"], "pairs_that_the_search_drew_together": ["Ge45–Ge44"]}, "outcome": "One saddle was found on the path.", "values": [{"quantity": "barrier", "definition": "The energy of the saddle less that of the surface before the step.", "eV": {"r²SCAN+rVV10": 1.66, "HSE06-D3(BJ)": 1.74, "rev-vdW-DF2": 1.51, "RPBE": 1.38, "ωB97M-V on a cluster": null}, "agreement": "The slab's 3 methods with dispersion span 0.23 eV, or 14% of r²SCAN+rVV10's value.", "zero_point_term_to_add_eV": {"r²SCAN+rVV10": -0.1}}, {"quantity": "reverse barrier", "definition": "The energy of the saddle less that of the path's end.", "eV": {"r²SCAN+rVV10": 0.52, "HSE06-D3(BJ)": 0.5, "rev-vdW-DF2": 0.7, "RPBE": 0.82, "ωB97M-V on a cluster": null}, "agreement": "The slab's 3 methods with dispersion span 0.20 eV, or 38% of r²SCAN+rVV10's value.", "zero_point_term_to_add_eV": {"r²SCAN+rVV10": -0.06}}, {"quantity": "reaction energy", "definition": "The energy of the products apart less that of the surface before the step. It's negative where the step releases energy. The surface after is the lowest of 2 relaxed forms.", "eV": {"r²SCAN+rVV10": 1.41, "HSE06-D3(BJ)": 1.61, "rev-vdW-DF2": 1.07, "RPBE": 0.37, "ωB97M-V on a cluster": 1.8}, "agreement": "The slab's 3 methods with dispersion agree on the sign, and span 0.54 eV, or 38% of r²SCAN+rVV10's value. RPBE, without dispersion, has the same sign as r²SCAN+rVV10.", "zero_point_term_to_add_eV": {"r²SCAN+rVV10": -0.06}}, {"quantity": "reaction energy before anything leaves", "definition": "The energy of the path's end less that of the surface before the step.", "eV": {"r²SCAN+rVV10": 1.15, "HSE06-D3(BJ)": 1.23, "rev-vdW-DF2": 0.82, "RPBE": 0.56, "ωB97M-V on a cluster": 1.45}, "agreement": "The slab's 3 methods with dispersion agree on the sign, and span 0.41 eV, or 36% of r²SCAN+rVV10's value. RPBE, without dispersion, has the same sign as r²SCAN+rVV10.", "zero_point_term_to_add_eV": {"r²SCAN+rVV10": -0.04}}, {"quantity": "desorption energy of what leaves", "definition": "The energy of the products apart less that of the path's end. It includes the surface's relaxation afterwards, and no barrier to it was searched for.", "eV": {"r²SCAN+rVV10": 0.26, "HSE06-D3(BJ)": 0.38, "rev-vdW-DF2": 0.26, "RPBE": -0.19, "ωB97M-V on a cluster": 0.35}, "agreement": "The slab's 3 methods with dispersion agree on the sign, and span 0.12 eV, or 46% of r²SCAN+rVV10's value. RPBE, without dispersion, has the opposite sign to r²SCAN+rVV10.", "zero_point_term_to_add_eV": {"r²SCAN+rVV10": -0.03}}], "rate_constants": {"about": "log₁₀ of rates in s⁻¹ over one saddle at one site, by harmonic transition-state theory. Each takes its method's energies, and r²SCAN+rVV10's quantum vibrations of the atoms that the zero-point terms cover, with those under 50 cm⁻¹ raised to that. The spread is that of the methods with dispersion. It isn't the whole error, since tunnelling, other paths, anharmonic motion and the other atoms' entropy are left out. None is given where a barrier is too low for the theory, or from a molecule that the method binds by under 3kT. They haven't been checked against measurements, and aren't rates of growth or etching.", "tables": [{"of": "From the surface before the step over the saddle.", "rates": [{"celsius": 25, "log10_per_second": {"r²SCAN+rVV10": -13.4, "HSE06-D3(BJ)": -14.7, "rev-vdW-DF2": -10.9, "RPBE": -8.6}, "spread_in_decades": 3.8}, {"celsius": 250, "log10_per_second": {"r²SCAN+rVV10": -1.7, "HSE06-D3(BJ)": -2.5, "rev-vdW-DF2": -0.3, "RPBE": 1.0}, "spread_in_decades": 2.2}, {"celsius": 600, "log10_per_second": {"r²SCAN+rVV10": 4.5, "HSE06-D3(BJ)": 4.1, "rev-vdW-DF2": 5.4, "RPBE": 6.1}, "spread_in_decades": 1.3}]}, {"of": "Backwards from the path's end over the saddle.", "rates": [{"celsius": 25, "log10_per_second": {"r²SCAN+rVV10": 4.1, "HSE06-D3(BJ)": 4.2, "rev-vdW-DF2": 0.9, "RPBE": null}, "spread_in_decades": 3.3}, {"celsius": 250, "log10_per_second": {"r²SCAN+rVV10": 7.3, "HSE06-D3(BJ)": 7.4, "rev-vdW-DF2": 5.5, "RPBE": null}, "spread_in_decades": 1.9}, {"celsius": 600, "log10_per_second": {"r²SCAN+rVV10": 9.1, "HSE06-D3(BJ)": 9.1, "rev-vdW-DF2": 8.0, "RPBE": null}, "spread_in_decades": 1.1}]}]}, "notes": ["A separate search over sites and conformers found no product of this equation alone that lies more than 0.05 eV below this path's.", "ωB97M-V on a cluster gave no energy for the saddle. A closed shell or a doublet on the cluster can't stand for the slab's spin."], "states": {"about": "All of these are r²SCAN+rVV10's, unless a key names another method. An atom's number is its place in the cell, and a bonded neighbour is any atom within about 1.3 times the sum of the covalent radii, which at a saddle can be a mere contact. Energies count from the surface before the step, with any arriving gas far away. An imaginary wavenumber is from DFT's curvature along a direction that the optimiser's model gave, so its size is roughly a lower limit. Stiff vibrations are the harmonic ones above 1300 cm⁻¹, of the atoms around the reacting bonds alone. An atom's moment is that within its Voronoi cell. A slab's gap and edges are those of the whole thin slab at its k-points, surface states and underside included, so they aren't the material's own. Those points omit Γ, so they can overstate even the slab's gap, and serve only to compare states. Where a molecule has no bound empty level, its LUMO is a state of its box. The dipole is the whole cell's, and is positive where its positive end is on top. Bader's charges are left out where their basins were doubtful, and on a slab with covalent bonds between like atoms, where their signs can mislead. Hirshfeld's are on another scale, and are usually several times smaller. ", "in_order": [{"state": "the surface before the step", "is": "a minimum", "energy_eV": 0.0, "lengths_Å": {"Ge52–H84": 2.42, "Ge45–H84": 1.53, "Ge52–Ge44": 2.44, "Ge45–Ge44": 4.12}, "stiff_vibrations_per_cm": [2066, 2099, 2114, 2129, 2156, 2164], "bonded_neighbours_Å": {"Ge44": "Si51 2.39, Ge52 2.44, Ge39 2.45, Ge36 2.47", "Ge45": "H84 1.53, Si53 2.38, Si37 2.38, Si40 2.43", "Ge52": "H83 1.53, H76 1.53, H81 1.54, Ge44 2.44", "H84": "Ge45 1.53"}, "hirshfeld_charges_e": {"Ge44": 0.0, "Ge45": 0.04, "Ge52": 0.17, "H84": -0.07}, "gap_eV": {"r²SCAN+rVV10": 1.8, "HSE06-D3(BJ)": 2.19}, "band_edges_from_the_vacuum_eV": {"r²SCAN+rVV10": {"highest_filled": -5.1, "lowest_empty": -3.3}, "HSE06-D3(BJ)": {"highest_filled": -5.31, "lowest_empty": -3.12}}, "dipole_e_Å": -0.01}, {"state": "the path's start", "is": "a minimum", "energy_eV": 0.0, "lengths_Å": {"Ge52–H84": 2.41, "Ge45–H84": 1.53, "Ge52–Ge44": 2.44, "Ge45–Ge44": 4.13}}, {"state": "the saddle", "is": "a saddle", "energy_eV": 1.66, "lengths_Å": {"Ge52–H84": 1.62, "Ge45–H84": 2.07, "Ge52–Ge44": 3.18, "Ge45–Ge44": 4.04}, "angles_deg": {"Ge45–H84–Ge52": 162, "Ge44–Ge52–H84": 62}, "stiff_vibrations_per_cm": [2084, 2119, 2151, 2158, 2159], "bonded_neighbours_Å": {"Ge44": "Si51 2.38, Ge36 2.43, Ge39 2.45", "Ge45": "Si53 2.38, Si37 2.40, Si40 2.43", "Ge52": "H83 1.52, H81 1.53, H76 1.54, H84 1.62", "H84": "Ge52 1.62"}, "hirshfeld_charges_e": {"Ge44": 0.01, "Ge45": 0.03, "Ge52": 0.22, "H84": -0.07}, "moments_muB": {"cell": 0.0, "Ge44": -0.43, "Ge45": 0.33}, "gap_eV": {"r²SCAN+rVV10": 0.65, "HSE06-D3(BJ)": 0.92}, "dipole_e_Å": 0.02}, {"state": "the path's end", "is": "a minimum", "energy_eV": 1.15, "lengths_Å": {"Ge52–H84": 1.53, "Ge45–H84": 3.22, "Ge52–Ge44": 3.95, "Ge45–Ge44": 3.29}, "stiff_vibrations_per_cm": [2133, 2145, 2149, 2153, 2154, 2158], "bonded_neighbours_Å": {"Ge44": "Ge36 2.43, Ge39 2.46, Si51 2.50", "Ge45": "Si37 2.41, Si40 2.46, Si53 2.48", "Ge52": "H83 1.52, H84 1.53, H76 1.53, H81 1.53", "H84": "Ge52 1.53"}, "hirshfeld_charges_e": {"Ge44": 0.02, "Ge45": 0.01, "Ge52": 0.23, "H84": -0.07}, "gap_eV": {"r²SCAN+rVV10": 0.67, "HSE06-D3(BJ)": 1.0}, "dipole_e_Å": -0.02}, {"state": "the surface after the step", "is": "a minimum", "lengths_Å": {"Ge45–Ge44": 3.3}, "stiff_vibrations_per_cm": [2152, 2156], "bonded_neighbours_Å": {"Ge44": "Ge36 2.43, Ge39 2.47, Si51 2.50", "Ge45": "Si37 2.41, Si40 2.46, Si53 2.49"}, "hirshfeld_charges_e": {"Ge44": 0.01, "Ge45": 0.0}, "gap_eV": {"r²SCAN+rVV10": 0.66, "HSE06-D3(BJ)": 0.98}, "band_edges_from_the_vacuum_eV": {"r²SCAN+rVV10": {"highest_filled": -5.17, "lowest_empty": -4.51}, "HSE06-D3(BJ)": {"highest_filled": -5.34, "lowest_empty": -4.36}}, "dipole_e_Å": -0.03}, {"state": "the leaving gas", "is": "a molecule of GeH₄", "lengths_Å": {"Ge52–H84": 1.52}, "stiff_vibrations_per_cm": [2155, 2171, 2172, 2172], "bonded_neighbours_Å": {"Ge52": "H81 1.52, H83 1.52, H84 1.52, H76 1.52", "H84": "Ge52 1.52"}, "hirshfeld_charges_e": {"Ge52": 0.25, "H84": -0.06}, "homo_lumo_gap_eV": {"r²SCAN+rVV10": 8.39, "HSE06-D3(BJ)": 8.63}}]}, "structures": {"about": "Positions in Å of the reacting groups and the atoms that hold them, with the vacuum along +z. The minima and saddles are r²SCAN+rVV10's. The slab is periodic in its plane, so two bonded atoms may be printed a cell apart.", "the path's start": "Ge36 5.64 2.83 12.53; Si37 8.24 5.58 12.36; Ge39 8.31 -0.06 12.62; Si40 11.10 2.76 12.56; Ge44 6.85 1.29 14.05; Ge45 9.67 4.29 13.77; Si51 4.91 0.38 15.10; Ge52 8.17 1.66 16.06; Si53 10.50 6.05 15.14; H76 9.68 1.77 15.80; H81 7.94 0.38 16.88; H83 7.72 2.86 16.90; H84 8.63 3.50 14.57", "the saddle": "Ge36 5.58 2.81 12.44; Si37 8.24 5.51 12.43; Ge39 8.33 -0.02 12.64; Si40 11.12 2.77 12.57; Ge44 6.82 1.38 13.96; Ge45 9.69 4.24 13.86; Si51 4.97 0.44 15.13; Ge52 8.53 2.07 16.56; Si53 10.52 6.06 15.16; H76 9.67 2.55 17.48; H81 8.65 0.56 16.40; H83 7.19 2.44 17.18; H84 8.83 2.93 15.21", "the path's end": "Ge36 5.60 2.84 12.40; Si37 8.21 5.48 12.41; Ge39 8.37 -0.01 12.64; Si40 11.09 2.74 12.60; Ge44 7.08 1.66 13.92; Ge45 9.41 3.99 13.87; Si51 5.16 0.59 15.10; Ge52 9.14 1.81 17.30; Si53 10.39 5.89 15.13; H76 9.61 1.29 18.65; H81 8.64 0.64 16.46; H83 8.01 2.81 17.49; H84 10.30 2.48 16.57"}, "run_times": ["search for the lowest product with the learned potential PET-MAD and D3(BJ), 3 runs (82 to 84 atoms): 120 to 359 s each on 16 vCPUs (AMD EPYC).", "relaxations with the learned potential PET-MAD and D3(BJ) (84 atoms): 250 s on 8 vCPUs (AMD EPYC).", "search for the step's paths with the learned potential PET-MAD and D3(BJ) (84 atoms): 1,462 s on 16 vCPUs (AMD EPYC).", "starts for a second search with the learned potential PET-MAD and D3(BJ) (84 atoms): 330 s on 8 vCPUs (AMD EPYC).", "searches for saddles and their ends with a learned potential, and not DFT (84 atoms): 30 s on one shared H100.", "first guesses at the step's saddles with the learned potential PET-MAD and D3(BJ) (84 atoms): 212 s on 16 vCPUs (AMD EPYC).", "relaxations with a learned potential, and not DFT (79 atoms): 4 s on one shared H100.", "checks of the proposed structures with the learned potential PET-MAD and D3(BJ) (84 atoms): 28 s on 8 vCPUs (AMD EPYC).", "single points of a molecule or a capped cluster in HSE06-D3(BJ), ωB97M-V, r²SCAN+rVV10, in a triple-zeta basis, in PySCF, 3 runs (29 to 34 atoms): 424 to 828 s each on 16 vCPUs (AMD EPYC).", "single points of a molecule or a capped cluster in HSE06-D3(BJ), ωB97M-V, r²SCAN+rVV10, in a triple-zeta basis, in PySCF (5 atoms): 14 s on 8 vCPUs (AMD EPYC)."]}